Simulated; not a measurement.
{"formula": "Sc3O4I", "space_group": "Cmcm", "property": "spin–orbit splittings at the band edges", "method": {"name": "r²SCAN with spin–orbit coupling", "program": "dft", "known_error": "In our tests on 11 semiconductors with no atom heavier than tellurium, r²SCAN's split-off energies were typically 5% under the measured ones (in Carrier and Wei, arXiv:cond-mat/0403409), while its gaps are usually too narrow, and its spin splittings have had only one test against measurement (Sakano et al., arXiv:1205.3005)."}, "notes": ["The bands, and so the gap, were made self-consistent with spin–orbit coupling, with no atom moved.", "The crystal has an inversion, which with time reversal keeps every level twofold, so no band's spins are split.", "The remaining notes are on the crystal's structure and ground state.", "The gap in r²SCAN is typically 20 to 30% too narrow, by our tests.", "With spin–orbit coupling a gap in r²SCAN is usually too narrow, so it needn't be nearer the real one than the gap without."], "structure": {"cell": {"a": 3.894, "b": 11.125, "c": 10.825}, "sites": [["Sc", "4c", 0, 0.3895, 0.25], ["Sc", "8f", 0, 0.302, 0.6065], ["O", "4c", 0, 0.5763, 0.25], ["O", "4c", 0, 0.8224, 0.25], ["O", "8f", 0, 0.2734, 0.092], ["I", "4a", 0, 0, 0]], "relaxed_in": "r²SCAN", "starting_structure": "a guess, made by putting other elements into a structure that a learned potential had relaxed, and scaling its cell"}, "values": {"r²SCAN_gap_without_the_coupling_eV": 3.86, "r²SCAN_gap_with_the_coupling_eV": 3.62, "valence_top_at": "Γ", "conduction_bottom_at": "Γ", "valence_spin_splitting_meV": 0, "valence_spin_splitting_coefficient_α_eV_Å": 0, "conduction_spin_splitting_meV": 0, "conduction_spin_splitting_coefficient_α_eV_Å": 0}, "ground_state": {"method": "r²SCAN", "program": "dft", "energy_above_hull_meV_per_atom": 77, "magnetic_order": "none"}, "notes_on_the_results": {"notes": ["Without the coupling, neither edge is a threefold level that lies clear of the other bands, so no split-off energy is given."]}, "run_times": {"this_property": ["r²SCAN+SOC single point with band energies (16 atoms, 48 k-points, with a search for the band edges over many further k-points): 22 s on 16 vCPUs (Intel Xeon)."]}}